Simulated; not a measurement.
{"subject": "Segregation of Sb in place of Si to the coincidence interface of C54 TiSi2(001) with bcc Ta(110)", "series": ["Guests in place of Si at the coincidence interface of C54 TiSi2(001) with bcc Ta(110), in which the guest changes", "Sb in place of Si at the interfaces of TiSi2 (C54), in which the other material or the faces that meet changes"], "method": "Plane-wave PAW r²SCAN, at a cutoff of 360 eV, with no spin–orbit coupling, zero-point energy or entropy. The periodic cell has 168 sites and one guest for every 1.18 nm² of the interface, 8.2 Å from its images. Its size is fixed, and its second interface, whose atoms are held, is 13.0 Å away across the TiSi2. The learned potential PET-MAD proposed forms at the interface from 108 starts. r²SCAN relaxed 7 of those forms, mostly the likeliest to be lowest. The perfect crystal, in a cell of 96 sites, was searched likewise. Throughout, the perfect crystal included, the guest replaces one Si atom. It may prefer another sort of site, which isn't compared here. A guest beside a vacancy wasn't tried, and a large one may lie lower there. Nor was it tried on the sites of the Ta or inside that, where it may lie lower. Relaxations ran to 0.015 eV/Å, looser than the program's default, on 3 k-points with a Gaussian smearing of 0.25 eV. Each energy is a single point on 22 k-points, at a smearing of 0.15 eV, with a search for lower electronic states, extrapolated to no smearing. In those the program solves a few k-points and interpolates to the rest, which isn't its default, and the search's trials take a coarser mesh. The other cells' meshes are about as dense. The other methods are such single points on r²SCAN's lowest structures, scaled to their own volume of TiSi2: PBEsol (330 eV, lengths × 0.996) and RPBE (330 eV, lengths × 1.0114). Neighbours are an element's atoms up to 1.25 times as far as its nearest. A segregation energy is a form's energy less that of the guest's lowest form in the perfect crystal, so a negative one means that the interface binds it. Whether the guest would dissolve or precipitate isn't tested.", "known_errors": "In our tests on 6 cases at interfaces, twice the area moved the lowest segregation energy by 0.04 eV on average (8% of the mean size, and at most 0.11 eV), and the change in the work of separation by 0.07 eV on average (8% of the mean size, and at most 0.18 eV). Harder searches on other potentials found a form over 0.05 eV lower, in the bulk or at the interface, in none of 20 random cases, and on the faces in 4 of 20. None of those tests had a compound wire or SiO2. ", "lab_check": "Too few measurements could be compared to pass or fail our segregation energies at interfaces. Against the only one, a loosely measured enthalpy at Al's interface with Al₂O₃, r²SCAN bound the guest too weakly, by 57% of the measured size.", "clean_interface": {"method": "r²SCAN", "surface_cells_of_wire_and_partner": [6, 15], "angle_between_their_shortest_lattice_vectors_deg": 10.7, "wire_strain_percent": 0, "partner_principal_strains_percent": [1.6, 0.2], "wire_thickness_A": 13.0, "partner_thickness_A": 9.3, "wire_atoms_in_a_full_layer": 18, "wire_atoms_added_at_the_interface": 0, "wires_outer_layers": [{"atoms": 18, "spacing_from_the_partners_first_layer_A": 2.25}], "pairs_across_the_interface": {"Si-Ta": {"shortest_A": 2.52, "within_3.37_A": {"pairs_per_nm2": 28.8, "mean_A": 2.77}}, "Ti-Ta": {"shortest_A": 2.63, "within_3.96_A": {"pairs_per_nm2": 22.9, "mean_A": 3.26}}}, "work_of_separation_J_m2": 3.99, "work_of_adhesion_against_a_perfect_face_J_m2": 3.99, "work_of_parting_one_layer_within_the_wire_J_m2": 2.99, "found_by": "learned potentials' searches over translations and the number of the wire's formula units, with the lowest forms relaxed in r²SCAN. The orientation and termination were chosen, and the interface was kept sharp."}, "in_the_perfect_crystal": [{"form": "in place of Si", "r²SCAN": {"site_without_the_guest": {"neighbours": "5 Si at a mean 2.66 Å and 5 Ti at a mean 2.67 Å", "Voronoi_volume_A3": 13.9}, "guest_to_neighbours_A": {"Ti": [2.62, 2.62, 2.77, 2.77, 2.83], "Si": [2.68, 2.68, 2.79, 2.89, 2.9, 3.21, 3.21, 3.21, 3.21]}, "guest_Voronoi_volume_A3": 15.3, "largest_move_of_the_host_A": 0.17, "guest_Bader_charge_e": -0.59}}], "at_the_interface": [{"form": "in place of Si, 1.0 Å from the plane (the roomiest site)", "such_places_per_nm2": 0.85, "r²SCAN": {"site_without_the_guest": {"neighbours": "3 Ta at a mean 2.74 Å, 4 Ti at a mean 2.79 Å and 6 Si at a mean 3.12 Å", "Voronoi_volume_A3": 16.3}, "guest_to_neighbours_A": {"Ti": [2.74, 2.83, 2.85, 3.0], "Ta": [2.76, 2.79, 3.02, 3.35], "Si": [2.87, 3.03, 3.03, 3.34, 3.38, 3.43, 3.5]}, "guest_Voronoi_volume_A3": 17.8, "largest_move_of_the_host_A": 0.18, "guest_Bader_charge_e": -0.82, "segregation_energy_eV": -0.71}}, {"form": "in place of Si, 0.9 Å from the plane", "such_places_per_nm2": 0.85, "r²SCAN": {"site_without_the_guest": {"neighbours": "4 Si at a mean 2.73 Å, 4 Ta at a mean 2.89 Å and 3 Ti at a mean 2.77 Å", "Voronoi_volume_A3": 15.8}, "guest_to_neighbours_A": {"Ti": [2.72, 2.92, 2.97, 3.19], "Ta": [2.77, 2.78, 3.08, 3.28], "Si": [2.83, 2.88, 2.99, 3.03, 3.45, 3.45]}, "guest_Voronoi_volume_A3": 17.8, "largest_move_of_the_host_A": 0.57, "guest_Bader_charge_e": -0.71, "segregation_energy_eV": -0.52}}, {"form": "in place of Si, 3.1 Å from the plane", "such_places_per_nm2": 0.85, "r²SCAN": {"site_without_the_guest": {"neighbours": "6 Si at a mean 2.73 Å and 5 Ti at a mean 2.82 Å", "Voronoi_volume_A3": 15.1}, "guest_to_neighbours_A": {"Si": [2.64, 2.79, 2.82, 2.82, 2.95, 3.09, 3.24], "Ti": [2.76, 2.8, 2.81, 2.81, 3.15]}, "guest_Voronoi_volume_A3": 16.7, "largest_move_of_the_host_A": 0.2, "guest_Bader_charge_e": -0.43, "segregation_energy_eV": -0.43}}, {"form": "in place of Si, 3.2 Å from the plane", "such_places_per_nm2": 0.85, "r²SCAN": {"site_without_the_guest": {"neighbours": "5 Ti at a mean 2.66 Å and 5 Si at a mean 2.73 Å", "Voronoi_volume_A3": 14.5}, "guest_to_neighbours_A": {"Ti": [2.64, 2.7, 2.72, 2.78, 2.8], "Si": [2.75, 2.77, 2.86, 2.99, 2.99, 3.27, 3.31, 3.35, 3.36]}, "guest_Voronoi_volume_A3": 16.3, "largest_move_of_the_host_A": 0.26, "guest_Bader_charge_e": -0.64, "segregation_energy_eV": -0.39}}, {"form": "in place of Si, 3.2 Å from the plane", "such_places_per_nm2": 0.85, "r²SCAN": {"site_without_the_guest": {"neighbours": "6 Si at a mean 2.79 Å and 5 Ti at a mean 2.68 Å", "Voronoi_volume_A3": 14.7}, "guest_to_neighbours_A": {"Ti": [2.67, 2.74, 2.77, 2.77, 2.8], "Si": [2.73, 2.78, 2.79, 2.93, 2.99, 3.22, 3.36, 3.37, 3.38]}, "guest_Voronoi_volume_A3": 16.3, "largest_move_of_the_host_A": 0.21, "guest_Bader_charge_e": -0.58, "segregation_energy_eV": -0.35}}, {"form": "in place of Si, 0.8 Å from the plane", "such_places_per_nm2": 0.85, "r²SCAN": {"site_without_the_guest": {"neighbours": "4 Si at a mean 2.86 Å, 4 Ta at a mean 2.82 Å and 3 Ti at a mean 2.63 Å", "Voronoi_volume_A3": 15.4}, "guest_to_neighbours_A": {"Ta": [2.73, 2.86, 2.9, 3.39], "Ti": [2.73, 2.74, 2.77], "Si": [2.76, 2.98, 2.99, 3.0, 3.35]}, "guest_Voronoi_volume_A3": 17.4, "largest_move_of_the_host_A": 0.47, "guest_Bader_charge_e": -0.76, "segregation_energy_eV": -0.23}}, {"form": "in place of Si, 1.6 Å from the plane (the tightest site)", "such_places_per_nm2": 0.85, "r²SCAN": {"site_without_the_guest": {"neighbours": "5 Si at a mean 2.56 Å, 4 Ti at a mean 2.69 Å and 1 Ta at a mean 2.52 Å", "Voronoi_volume_A3": 12.9}, "guest_off_that_site_A": 0.57, "guest_to_neighbours_A": {"Ta": [2.62, 3.02], "Ti": [2.63, 2.69, 2.87, 2.88], "Si": [2.75, 2.76, 2.78, 2.86, 3.17, 3.27]}, "guest_Voronoi_volume_A3": 16.2, "largest_move_of_the_host_A": 0.86, "guest_Bader_charge_e": -0.68, "segregation_energy_eV": 0.44}}], "lowest_form": {"segregation_energy_eV": {"r²SCAN": -0.71, "PBEsol": -0.64, "RPBE": -0.67}, "agreement": "The methods agree on the sign. In r²SCAN, PBEsol and RPBE the interface binds the guest. They span 0.07 eV, or 10% of the largest."}, "cohesion": {"method": "The cell is parted between its two materials by 13 Å of vacuum, with a dipole correction, and relaxed. The change in the work of separation is the guest's energy on the faces less that in its lowest form at the interface (Rice and Wang's measure), so a positive one strengthens it and a negative one embrittles it. This is ideal brittle parting, with no plasticity, and it matters only as far as the guest gathers there. r²SCAN relaxed 6 of the potential's forms on the faces. The two materials stay joined at the cell's second interface.", "lab_check": "This sort missed its lab check, of the sign of a guest's effect on adhesion. With the guest in the lowest form that counted on either face, r²SCAN (in some cases r²SCAN+rVV10) had the right sign in 12 of 13 cases where it lowers a measured adhesion, and in 6 of 11 where it raises one (3 of 11 before we found values on oxides' faces unsound, and stopped counting them). With the guest kept on the wire's face those were 9 of 13 and 9 of 11. Most of the measurements are loose, and a bare face can be far more reactive than a real one.", "with_the_guest_on_the_face_of_the_wire": {"form": "in place of Si, 0.2 Å beyond the outermost plane of the face of TiSi2", "r²SCAN": {"site_without_the_guest": {"neighbours": "3 Si at a mean 2.75 Å and 3 Ti at a mean 2.60 Å"}, "guest_off_that_site_A": 0.55, "guest_to_neighbours_A": {"Si": [2.62, 3.17], "Ti": [2.76, 2.76, 2.99]}, "largest_move_of_the_host_A": 0.14, "guest_Bader_charge_e": -0.54, "change_in_work_function_eV": 0.02, "segregation_energy_eV": -1.77}, "change_in_work_of_separation_eV_per_guest": {"r²SCAN": -1.06, "PBEsol": -0.91, "RPBE": -1.01}, "at_this_coverage": {"r²SCAN": {"J_m2": -0.14, "percent_of_the_clean_work": -3.6}}, "agreement": "The methods agree on the sign. In r²SCAN, PBEsol and RPBE it lowers the work of this parting, which isn't the easiest. They span 0.15 eV, or 14% of the largest."}, "with_the_guest_on_the_face_of_the_other_material": {"form": "2.1 Å beyond the outermost plane of the face of Ta, with one Si site left empty on the other face", "r²SCAN": {"site_without_the_guest": {"neighbours": "3 Si at a mean 2.68 Å and 4 Ti at a mean 2.77 Å"}, "guest_to_neighbours_A": {"Ta": [2.76, 2.76, 3.13, 3.13]}, "largest_move_of_the_host_A": 0.44, "guest_Bader_charge_e": -0.72, "change_in_work_function_eV": 0.07, "segregation_energy_eV": -2.05}, "change_in_work_of_separation_eV_per_guest": {"r²SCAN": -1.34, "PBEsol": -0.64, "RPBE": -1.25}, "at_this_coverage": {"r²SCAN": {"J_m2": -0.18, "percent_of_the_clean_work": -4.6}}, "agreement": "The methods agree on the sign. In r²SCAN, PBEsol and RPBE it lowers the work of separation of the interface. They span 0.70 eV, or 52% of the largest."}, "notes_on_the_results": {"doubts": ["The clean TiSi2 parts more easily within itself, so this isn't where the joint would break, and its own atoms may also gain by staying on the other face."]}}, "structure": {"about": "The lowest form at the interface, relaxed in r²SCAN, in Å, from the guest outwards. The interface is normal to z.", "cell": [[7.115, 4.132, 0.0], [-7.2, 12.397, 0.0], [-0.696, -0.147, 22.299]], "atoms": "Sb 0.00 0.00 0.00; Ti 1.06 -0.57 -2.47; Ta 0.55 1.61 2.17; Ta -0.78 -1.60 2.15; Ti 2.26 1.69 -0.23; Ti 1.42 -2.45 -0.31; Si -1.30 0.90 -2.40; Ti -2.47 1.69 -0.24; Ta 2.06 -0.87 2.03; Si 0.07 3.03 -0.06; Si -2.92 -0.79 0.27; Si -1.33 -2.15 -2.18; Ta -2.28 0.87 2.29; Si 1.02 2.16 -2.39; Si -1.15 -3.23 0.12; Si 3.44 -0.59 -0.32; Si 3.43 0.83 -2.36; Si 0.95 -3.33 -2.56; Ti -3.57 -0.63 -2.36; Ti -1.38 3.55 -2.32; Ta -0.13 0.04 4.48; Si 3.26 -2.08 -2.33; Ta 0.61 -3.96 2.10; Ta 3.47 1.97 2.26; Ta -0.94 4.03 2.13; Ti -1.33 -0.65 -4.42; Si 1.05 0.80 -4.54; Si 2.13 4.34 -0.59; Si -3.79 2.16 -2.32; Si -2.56 4.37 -0.03; Si 1.00 -2.01 -4.59; Si -1.40 2.15 -4.51; Ta 1.32 -2.40 4.43; Ta 2.69 0.58 4.49; Ta 3.44 -3.32 2.32; Ta 1.98 4.54 1.93; Ta 4.91 -0.49 2.05; Ti 4.51 -2.88 -0.19; Si 2.60 -4.68 0.31; Ta -1.60 2.52 4.47; Ta -3.01 -0.54 4.51; Ti -1.46 -4.80 -2.18; Ta -3.73 3.45 2.09; Ta 1.27 3.08 4.45; Si -0.21 -5.56 0.04; Ta -1.52 -3.02 4.46; Ti -0.21 5.59 -0.32; Si -4.97 2.64 -0.04; Ti 3.38 -0.63 -4.46; Si 0.95 4.96 -2.50; Si -1.29 -3.40 -4.41; Ti 0.99 3.53 -4.53; Si -3.70 0.79 -4.45; Si 3.36 2.14 -4.48; Ti 3.22 -4.72 -2.37; Ta 4.22 -1.83 4.47; Ta -4.46 1.91 4.43; Si 3.41 -3.36 -4.54; Si -3.77 4.91 -2.34; Si 0.89 -6.16 -2.27; Ti 1.02 -4.79 -4.53; Si -0.14 -1.29 -6.67; Si -1.37 4.87 -4.56; Ti -0.17 1.46 -6.66; Ti -3.77 3.52 -4.49; Si -1.39 6.22 -2.53; Ta -0.82 -1.48 6.74; Si 2.18 0.01 -6.61; Ta 0.57 1.58 6.76; Si -2.57 0.04 -6.53; Ta -0.09 -5.47 4.46; Si 5.74 -3.39 -2.36; Ta 2.05 -6.37 2.32; Ta -0.20 5.54 4.43; Ta 2.03 -0.86 6.77; Ta 2.77 -4.92 4.47; Ta -2.33 6.54 1.91; Ta -2.33 0.98 6.75; Si 4.67 -5.55 -0.60; Ta 6.34 -2.88 2.13; Ta -3.02 4.97 4.40; Ti -5.09 5.29 -0.23; Ta 0.56 7.06 2.13; Ti -6.17 3.51 -2.31; Si 2.25 2.85 -6.58; Si 5.71 -2.02 -4.45; Ti -2.53 -2.70 -6.56; Ti 2.21 -2.71 -6.69; Si -2.54 2.87 -6.60; Si -0.21 -4.09 -6.65; Ta 0.60 -3.93 6.73; Si 0.93 6.32 -4.54; Ta -0.92 4.03 6.72; Si -0.22 4.21 -6.69; Si 6.76 -4.21 -0.08; Ta -3.71 -2.03 6.81; Si 4.62 -1.31 -6.58; Ta 3.50 -3.34 6.69; Si 3.36 -6.14 -4.51; Ti -4.92 1.44 -6.58; Ta 5.60 -4.39 4.41; Ta -2.22 -4.49 6.75; Ta -3.77 3.42 6.76; Ta -5.16 0.45 6.79; Ta -5.89 4.38 4.48; Ti 5.77 -4.73 -4.55; Si 1.06 -7.48 -4.46; Si -0.24 0.03 -8.81; Si 2.26 -5.41 -6.67; Ta -0.10 0.13 9.00; Ti 2.12 1.46 -8.65; Si 4.54 -4.10 -6.68; Ti -2.60 5.60 -6.66; Ti -2.47 1.43 -8.64; Si -2.52 -1.29 -8.68; Si 2.22 -1.30 -8.80; Ti -0.17 -2.71 -8.84; Si -0.11 2.86 -8.82; Si -5.01 4.22 -6.59; Ta -1.66 2.45 9.00; Ta 1.35 -2.39 9.07; Ti -0.16 -6.82 -6.62; Ta 2.01 -6.50 6.70; Ta -2.94 -0.59 9.13; Ta -2.31 6.49 6.71; Ta -1.42 -2.99 9.06; Si -0.19 6.98 -6.68; Ta 2.79 0.64 9.26; Ta 1.19 3.17 9.13; Ta -0.81 -6.99 6.76; Si 4.60 0.04 -8.65; Ta -6.61 2.91 6.73; Si 2.16 4.18 -8.70; Si 2.18 -4.10 -8.88; Si -2.58 4.20 -8.79; Ta 4.20 -1.95 9.05; Ti 4.58 -2.67 -8.78; Ta 2.73 -4.91 8.67; Si -0.09 -5.46 -8.79; Si -4.94 2.85 -8.65; Ti -0.18 5.60 -8.86; Ta -4.55 1.93 9.26; Ta -0.08 -5.37 9.12; Ta -0.33 5.56 9.04; Ta -3.10 4.96 9.08; Ti 0.95 -0.78 -10.90; Si 3.36 0.72 -10.55; Si -1.46 1.00 -11.14; Si -1.65 -2.02 -10.99; Si 1.10 1.88 -11.14; Ti 2.26 -6.84 -8.78; Si -3.71 2.16 -10.55; Si 4.67 -5.42 -8.87; Ti -3.73 -0.63 -10.78; Ta 5.54 -4.45 9.11; Ti -1.30 3.66 -10.90; Si 3.40 -1.92 -11.01; Si 1.02 -3.48 -11.13; Ta -5.94 4.52 9.05; Ti -1.37 -4.66 -10.87; Si 6.93 -4.05 -8.80; Si 1.31 4.90 -11.01; Ti 3.43 -4.76 -11.01; Si -3.75 4.80 -11.01; Si 1.11 -6.30 -10.94; Si 5.75 -3.22 -10.94; Si -1.37 6.36 -11.14; Ti -6.09 3.40 -10.87"}, "run_times": ["relaxations with the learned potential PET-MAD, which propose the guest's sites, 3 runs (96 to 168 atoms): 73 to 640 s each on 16 vCPUs (AMD EPYC).", "r²SCAN relaxation, 23 runs (96 to 168 atoms): 48 to 1,619 s each on 8 vCPUs (AMD EPYC, AMD EPYC 9755, Intel Xeon).", "r²SCAN single point, with a search for lower electronic states, in the DFT code, 2 runs (96 atoms): 234 to 284 s each on 8 vCPUs (AMD EPYC).", "PBEsol stresses of the perfect crystal, for its lattice, in the DFT code (6 atoms): 76 s on 16 vCPUs (AMD EPYC).", "PBEsol single point, with a search for lower electronic states, in the DFT code, 2 runs (96 atoms): 118 to 220 s each on 8 vCPUs (AMD EPYC).", "RPBE stresses of the perfect crystal, for its lattice, in the DFT code (6 atoms): 59 s on 16 vCPUs (AMD EPYC).", "RPBE single point, with a search for lower electronic states, in the DFT code, 2 runs (96 atoms): 158 to 164 s each on 8 vCPUs (Intel Xeon).", "r²SCAN single point, with a search for lower electronic states, in the DFT code, 2 runs (168 atoms): 42 to 70 s each on one H200.", "r²SCAN single point, with a search for lower electronic states, in the DFT code, 7 runs (168 atoms): 783 to 1,335 s each on 16 vCPUs (AMD EPYC, Intel Xeon).", "PBEsol single point, with a search for lower electronic states, in the DFT code, 3 runs (168 atoms): 22 to 33 s each on one H100.", "PBEsol single point, with a search for lower electronic states, in the DFT code, 2 runs (168 atoms): 30 to 33 s each on one H200.", "RPBE single point, with a search for lower electronic states, in the DFT code, 3 runs (168 atoms): 31 to 40 s each on one H100.", "RPBE single point, with a search for lower electronic states, in the DFT code, 2 runs (168 atoms): 22 to 27 s each on one H200.", "r²SCAN single point, with a search for lower electronic states, in the DFT code, 2 runs (168 atoms): 93 to 202 s each on one H100."]}